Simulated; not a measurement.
{"formula": "SnGeS3", "space_group": "P2_1/c", "property": "relaxed structure and ground state", "method": {"name": "B3LYP", "program": "dft", "in_general": "The crystal is relaxed with density functional theory in a plane-wave PAW code, using B3LYP, a hybrid functional that was fitted to molecules, with a fifth of exact exchange, with spin. DFT starts from a learned potential's guess (PET-MAD or PET-OMat) where that lies near the starting structure, and from the starting structure too where the guess goes far. A few collinear magnetic orders are tried wherever a moment survives, and the relaxation keeps the starting symmetry unless such an order lowers it. All this is at 0 K, for perfectly ordered crystals, without zero-point energy, spin–orbit coupling, a Hubbard U or long-range dispersion forces. Here r²SCAN relaxes each crystal first and searches its magnetic orders. B3LYP then relaxes it again on a coarser k-mesh, and its energy is corrected to the usual mesh by the change that r²SCAN shows between the two. In HSE06, where we tested it, that leaves an error of about 2 meV per atom in an insulator, and up to 20 in a metal. Where both functionals give a crystal no moments and a gap of over 0.15 eV, and r²SCAN shows that the coarser mesh displaces its structure, that is corrected in the same way."}, "caution": "Some of these results are doubtful; see the notes after them.", "structure": {"cell": {"a": 11.25, "b": 11.402, "c": 7.001, "beta": 97.47}, "sites": [["Sn", "4e", 0.091, 0.0456, 0.2576], ["Ge", "4e", 0.194, 0.7267, 0.4253], ["S", "4e", 0.0319, 0.6611, 0.886], ["S", "4e", 0.1351, 0.538, 0.3973], ["S", "4e", 0.68, 0.2407, 0.7959]], "relaxed_in": "B3LYP", "starting_structure": "a measured one from the Crystallography Open Database", "before_relaxation": {"space_group": "P2_1/c", "cell": {"a": 7.27, "b": 10.197, "c": 6.846, "beta": 105.34}, "sites": [["Sn", "4e", 0.1247, 0.0815, 0.2738], ["Ge", "4e", 0.3189, 0.7084, 0.4967], ["S", "4e", 0.0519, 0.6783, 0.9191], ["S", "4e", 0.2241, 0.5054, 0.4132], ["S", "4e", 0.4874, 0.2158, 0.6856]]}}, "values": {"volume_Å3_per_atom": 44.52, "density_g_per_cm3": 2.14, "formation_energy_eV_per_atom": -0.44, "band_gap_eV": 3.27, "least_direct_gap_eV": 3.29, "magnetic_order": "none"}, "measured": ["The calculation began from the structure of COD 9005509 (Sejkora et al., European Journal of Mineralogy, 2001, doi:10.1127/0935-1221/2001/0013-0791)."], "notes_on_the_results": {"notes": ["Relaxed SnGeS₃: space group P2_1/c, 20 atoms in the primitive cell, 44.52 Å³ per atom, 2.14 g/cm³", "Neighbours: Sn has 4 S (3 at 2.63 to 2.80 and 1 at 3.28 Å) [SnS₄, all to one side, with angles of 81 to 164°; 1 more S at 3.71 Å]. Ge has 4 S (1 at 2.22, 1 at 2.25 and 2 at 2.26 Å) [GeS₄ tetrahedron, angles 102 to 119°]. S1 has 1 Ge at 2.22 Å and 2 Sn at 2.64 and 3.28 Å. S2 has 1 Ge at 2.25 Å and 2 Sn at 2.63 and 2.80 Å. S3 has 2 Ge at 2.26 Å (103° apart). The shortest Ge–Ge distance is 3.54 Å and Sn–Ge 3.89 Å.", "The strongest bonds, judged by their lengths, form layers, and the shortest contact between those is S–S at 6.97 Å.", "DFT ends in this structure both from the starting structure and from a learned potential's guess. Those two relaxations were in r²SCAN, from whose result B3LYP went on.", "Formation energy: −0.440 eV per atom, from grey Sn (space group Fd-3m), Ge (space group Fd-3m) and orthorhombic S₈ (space group Fddd).", "Magnetism: no moments.", "r²SCAN had relaxed the crystal to 26.71 Å³ per atom.", "Band gap (B3LYP): 3.27 eV, indirect, from a point near k = (0.45, 0.1, 0) to Γ. At their nearest, the two edges' k-points lie 0.26 Å⁻¹ apart. The least direct gap is 3.29 eV, at Γ. On this structure r²SCAN's gap is 2.35 eV, and direct. Here k is in the reciprocal axes of the conventional cell."], "on_the_method": {"caveats": ["Its layers, chains or molecules are all but unbound in this functional, so its volume probably depends on where the relaxation stopped."]}}, "run_times": {"this_calculation": ["r²SCAN single point, 3 runs (20 atoms): from 8 s (6 k-points) to 16 s (20 k-points, spin-polarised) on 4 vCPUs (AMD EPYC), summing to 40 s.", "r²SCAN single point (20 atoms, 54 k-points): 15 s on 16 vCPUs (Intel Xeon).", "r²SCAN relaxation, 4 runs (20 atoms): from 6 s (12 k-points, 6 steps) to 16 s (12 k-points, 10 steps) on 16 vCPUs, summing to 44 s.", "B3LYP relaxation, 2 runs (20 atoms): 28 s (6 k-points, 2 steps) and 4.0 min (12 k-points, 22 steps) on 16 vCPUs (AMD EPYC).", "r²SCAN single point with band energies, 3 runs (20 atoms, 12 k-points): from 10 s (bands at 38 k-points) to 21 s (bands at 54 k-points) on 16 vCPUs, summing to 45 s.", "B3LYP single point with band energies (20 atoms, 12 k-points, bands at 3 k-points): 28 s on 32 vCPUs (AMD EPYC).", "Together these used 1.9 vCPU-hours."]}}